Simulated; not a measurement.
{"formula": "YPtCuSn2", "space_group": "I-4m2", "property": "relaxed structure and formation energy", "method": {"name": "r²SCAN", "program": "our DFT code", "known_error": "On alloys and other crystals with few anions or none in our tests, it missed measured formation enthalpies by 0.05 eV per atom and volumes by 1.5% on average."}, "notes": ["A learned potential took the relaxation's first steps, and DFT finished it. No distortion of lower symmetry was looked for, except any that an order of spins or orbitals brings, so the crystal may be unstable against one.", "The values with spin–orbit coupling rest on a further run, with no atom moved. All the others leave it out. In our tests on six compounds, our DFT code and VASP differed by 0.01 eV per atom on average in the coupling's effect on the formation energy.", "The hull is built from a list of measured and predicted phases of these elements, in the same method. Most of those were relaxed by a learned potential and then loosely by DFT, which in a few left the potential's cell as it was.", "In our tests the cohesive energies of 22 transition metals missed by 0.4 eV per atom on average, and a compound carries its elements' errors in proportion.", "The states at the Fermi level are averaged over about 0.1 eV.", "Our list of phases has no other structure of this formula, so none was compared.", "r²SCAN puts grey tin, the reference for Sn, about 0.1 eV per atom too far below white tin, the metal (against the real difference in Mehl et al., arXiv:2010.07168). So a metal's formation energy can be about 0.1 eV too high for each Sn atom, as our fit to measured intermetallics also finds, with a wide scatter. That changes its energy above the hull only where elemental Sn is a competing phase."], "structure": {"cell": {"a": 4.386, "c": 11.081}, "sites": [["Y", "2a", 0, 0, 0], ["Pt", "2c", 0, 0.5, 0.25], ["Cu", "2d", 0, 0.5, 0.75], ["Sn", "4e", 0, 0, 0.3759]], "relaxed_in": "r²SCAN", "before_relaxation": {"source": "a guess, made by putting other elements into a known structure and scaling its cell", "space_group": "I-4m2", "cell": {"a": 4.407, "c": 10.859}, "sites": [["Y", "2a", 0, 0, 0], ["Pt", "2c", 0, 0.5, 0.25], ["Cu", "2d", 0, 0.5, 0.75], ["Sn", "4e", 0, 0, 0.3779]]}}, "values": {"formation_energy_eV_per_atom": -0.534, "energy_above_hull_meV_per_atom": 176, "cohesive_energy_eV_per_atom": 4.58, "band_gap_eV": 0.0, "states_at_fermi_level_per_eV_per_atom": 0.35, "unenhanced_sommerfeld_coefficient_mJ_per_K2_per_mol_of_atoms": 0.83, "density_g_per_cm3": 9.12, "volume_Å3_per_atom": 21.31, "magnetic_order": "none", "formation_energy_with_spin_orbit_eV_per_atom": -0.52, "band_gap_with_spin_orbit_eV": 0.0, "states_at_fermi_level_with_spin_orbit_per_eV_per_atom": 0.36, "dimensions_of_bonding": 3, "is_polar": false, "nearest_neighbours_Å": {"Cu–Sn": 2.6, "Pt–Sn": 2.6, "Y–Sn": 3.39}, "neighbours": {"Y": "8 Sn at 3.39 Å, 4 Pt at 3.53 Å and 4 Cu at 3.53 Å", "Pt": "4 Sn at 2.60 Å, 4 Cu at 3.10 Å and 4 Y at 3.53 Å", "Cu": "4 Sn at 2.60 Å, 4 Pt at 3.10 Å and 4 Y at 3.53 Å", "Sn": "2 Pt at 2.60 Å, 2 Cu at 2.60 Å, 1 Sn at 2.75 Å and 4 Y at 3.39 Å"}, "lowest_mixture_of_other_formulas": [{"formula": "YPtSn", "space_group": "P-62m", "share_of_atoms": 0.6, "formation_energy_eV_per_atom": -1.183, "structure_is_by_analogy": true}, {"formula": "Cu", "share_of_atoms": 0.2}, {"formula": "Sn", "share_of_atoms": 0.2}], "energy_above_that_mixture_meV_per_atom": 176}, "notes_on_the_results": {"notes": ["The formation energy is relative to hcp Y (ferromagnetic in r²SCAN, unlike the real metal; the moments lower it by about 40 meV per atom), fcc Pt, fcc Cu and grey Sn.", "No lower state came from starting with parallel or opposed spins."]}, "run_times": {"relaxation_and_ground_state": ["The learned potential PET-MAD, first guess at the structure, which DFT may not use (5 atoms): 14 s on 4 vCPUs (AMD EPYC).", "Our DFT code, r²SCAN single point, 8 runs: from 4 s (5 atoms, 288 k-points, light settings) to 74 s (10 atoms, 144 k-points, spin-polarised, light settings) on 4 vCPUs (AMD EPYC), summing to 3.5 min.", "Our DFT code, r²SCAN single point (10 atoms, 144 k-points, spin-polarised, light settings): 15 s on 16 vCPUs (AMD EPYC).", "Our DFT code, r²SCAN relaxation (5 atoms, 400 k-points, 6 steps): 54 s on 4 vCPUs (AMD EPYC).", "Our DFT code, r²SCAN single point with band energies (5 atoms, 400 k-points, bands at 184 k-points): 19 s on 4 vCPUs (AMD EPYC).", "Our DFT code, r²SCAN single point with density of states (5 atoms, 243 k-points, 1,944-point k-mesh for the density of states): 29 s on 4 vCPUs (Intel Xeon).", "Our DFT code, r²SCAN+SOC single point with density of states (5 atoms, 243 k-points, 1,944-point k-mesh for the density of states): 45 s on 16 vCPUs (Intel Xeon).", "Together these used 38 vCPU-minutes."]}}